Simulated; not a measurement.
{"formula": "MgCdSe2", "space_group": "P-4m2", "property": "point defect", "of": {"defect": "Se on Cd's site"}, "method": {"name": "HSE06 supercell at one k-point, with the atoms held where r²SCAN+rVV10 left them after a search in PBEsol, and corrected for its size", "program": "VASP 6.6.1, with our DFT code for the band gap and the permittivities, and pydefect 0.10.1 for the correction", "known_error": "This sort of defect wasn't checked systematically, but donors' levels deeper than 0.1 eV were 0.3 eV from measured ones on average, and anion vacancies' 0.5 eV."}, "notes": ["Charges from +4 to −2 were calculated, in a supercell of 48 atoms whose images lie 11.3 Å apart. There, at one k-point, VASP relaxed 22 defect structures with PBEsol, and then, with r²SCAN+rVV10, the best at each charge that the defect held. A relaxation stops, often at its first step in the second functional, once it is predicted to gain under 4 meV more in the first or 8 meV in the second, and that gain is counted. One that runs out of steps may have up to 50 meV left. The size correction (after Kumagai and Oba) uses a static permittivity of 7.9 to 8.1 by axis.", "The remaining notes are on the crystal's structure and ground state.", "The gap in r²SCAN+rVV10 is typically 20 to 30% too narrow, by our tests."], "caution": "Some of these results are doubtful; see the notes after them.", "structure": {"cell": {"a": 4.259, "c": 5.991}, "sites": [["Mg", "1a", 0, 0, 0], ["Cd", "1c", 0.5, 0.5, 0.5], ["Se", "2g", 0, 0.5, 0.2388]], "relaxed_in": "r²SCAN+rVV10", "starting_structure": "a calculated one, made by putting other elements into a structure from the Materials Project or the Crystallography Open Database and relaxing it with the learned potential PET-OMat"}, "values": {"host_band_gap_eV": 2.49, "stable_charges": [2, 1, 0, -2], "further_charges_may_be_stable": true, "transition_levels": [{"charges": "+2/+1", "above_valence_band_eV": 0.32, "below_conduction_band_eV": 2.17}, {"charges": "+1/0", "above_valence_band_eV": 0.7, "below_conduction_band_eV": 1.8}, {"charges": "0/-2", "above_valence_band_eV": 2.05, "below_conduction_band_eV": 0.45}]}, "ground_state": {"method": "r²SCAN+rVV10", "program": "our DFT code", "energy_above_hull_meV_per_atom": 14, "magnetic_order": "none"}, "notes_on_the_results": {"notes": ["VASP then ran HSE06 on five of the defect's structures and on the perfect cell, with the atoms held. Those are the states that were stable in r²SCAN or might become so, and the hybrid hasn't tested any other charge. The valence-band top is the perfect cell's highest level, moved by r²SCAN's step from its k-point to the true top, and the gap of 2.5 eV is HSE06's by our DFT code.", "As the Fermi level rises through the gap, the defect's charge goes from +2 to +1, then 0, then −2. (+2/+1) lies 0.32 eV above the valence-band top and 2.17 eV below the conduction-band bottom. (+1/0) lies 0.70 eV above the valence-band top and 1.80 eV below the conduction-band bottom. (0/−2) lies 2.05 eV above the valence-band top and 0.45 eV below the conduction-band bottom. It takes more than one electron at once, but there the charge −1 lies 0.02 eV higher, so near that a negative U isn't shown.", "Counting from the valence-band top, the study from r²SCAN+rVV10's energies, in the same gap, has (+2/+1) at 0.29 eV; (+1/0) at 0.73 eV; (0/−1) at 1.97 eV; (−1/−2) at 1.99 eV.", "At a charge of +2, it has 4 Se at 2.59 Å, where Cd had 4 Se at 2.64 Å. At a charge of +1, with one unpaired electron and 85% of the atoms' spin on two Se, it has 4 Se at 2.57 to 3.08 Å, where Cd had 4 Se at 2.64 Å, and lies 0.5 Å off the site. At a charge of 0, it has 3 Se at 2.57 to 2.60 Å, where Cd had 4 Se at 2.64 Å, and lies 0.9 Å off the site. At a charge of −2, it has 2 Se at 2.51 to 2.83 Å and 2 Mg at 2.66 Å, where Cd had 4 Se at 2.64 Å, and lies 1.7 Å off the site, and one Se atom has moved 1.2 Å away from the defect's site.", "Places off the site weren't searched at a charge of +4, and so small an ion may lie lower at one. Only the nearest neighbours are listed, so longer bonds may be left out.", "HSE06 often makes so wide a gap too narrow, by a few tenths of an eV or, in the widest, by over 2 eV, so levels may lie further from one edge or both than is given, and one just inside the true gap may be missed."]}, "run_times": {"this_property": ["Our DFT code, r²SCAN single point, 2 runs (4 atoms): 3 s (96 k-points) and 7 s (360 k-points) on 4 vCPUs (Intel Xeon).", "Our DFT code, r²SCAN single point with band energies, 3 runs (4 atoms): from 4 s (96 k-points, bands at 3 k-points) to 7 s (96 k-points, bands at 78 k-points) on 4 vCPUs (Intel Xeon), summing to 16 s.", "Our DFT code, HSE06 single point (4 atoms, 108 k-points): 14 s on 16 vCPUs (Intel Xeon).", "Our DFT code, r²SCAN DFPT Γ-point phonons, permittivity and Born charges with their ground state (4 atoms, 150 k-points, 600-point k-mesh for the field's response in a reduced basis): 3.1 min on 4 vCPUs (Intel Xeon).", "pydefect, finite-size charge corrections, 25 runs: 2 to 3 s each on 4 vCPUs, summing to 55 s.", "Its runs, timed or not, include those on the perfect crystal, and the semilocal search for the defect's structures."]}}